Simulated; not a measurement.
{"property": "hyperfine couplings of a paramagnetic defect, as ESR and ENDOR would see them", "host": "wurtzite AlN", "formula": "AlN", "defect": "an interstitial N next to an interstitial N", "symbol": "N_i–N_i", "charge": 1, "spin_S": "1/2", "method": "Every coupling is calculated by DFT, and not measured, in the plane-wave PAW program VASP 6.6.1 (a patched build), with the tensors as in Szász, Hornos, Marsman and Gali (Phys. Rev. B 88, 075202). Each is under its method's name: the screened hybrid HSE06; DD-PBE0, an unscreened hybrid with a share of 1/ε∞ = 0.236 of exact exchange (with ε∞ from r²SCAN in our DFT code); the meta-GGA r²SCAN; or the GGA PBEsol. With less exact exchange a trapped carrier tends to spread further. The cell has 160 sites, on r²SCAN's lattice from our DFT code, with the Γ point alone, a cutoff of 400 eV and the PAW files Al_GW and N. The starting structure and the spin came from an earlier search over sites, shapes and spins, in r²SCAN and HSE06 in our DFT code. HSE06 relaxed it at that spin, aiming at forces under 0.05 eV/Å. Each method was then made self-consistent at that one structure and spin, from HSE06's orbitals. To show the one k-point's error, which is probably smaller in the hybrids, PBEsol was also run on a 2×2×2 Monkhorst–Pack mesh. The contact term includes VASP's perturbative term for the core's polarisation at N, which VASP finds with a GGA's potential in every method. It leaves out the frozen core's polarisation at Al. The calculation is scalar-relativistic, with no spin–orbit coupling, and so has no g shift and no orbital term. It has no vibrations either. Nuclear spins, moments and abundances are from EasySpin's table, after Stone (IAEA INDC(NDS)-0658 and 0650).", "lab_check": "For nuclei other than transition-metal guests' own, the method passed its check against 73 measured couplings of 45 centres: HSE06's median error in a coupling's size was 7%, with 65 within 30%. DD-PBE0's was 7%, r²SCAN's 10% and PBEsol's 19%. HSE06's median error in 16 measured quadrupole couplings' sizes was 8%, and 58 of 71 centres had the point group of their source's model. Signs weren't checked, and many of the measured values were read from abstracts or from others' tables. Another 8 measured centres have no finished calculation.", "known_error": "In tests in HSE06 on a few centres, the largest coupling of the atom with the most spin changed by up to 7% in a cell twice as large (5 centres, in SiC, AlN, Si₃N₄ and HfO₂), by up to 3% with a higher cutoff and finer grids (9 centres), and by under 1% when relaxed further (10). In the first two of those tests, weaker couplings changed by up to 11% and 6%. All of those were at the Γ point. For five more centres in smaller cells of InGaZnO₄, In₂O₃ and ZnO, three of them at a mean-value point, the higher cutoff and finer grids changed none by over 4%. In narrower gaps the spin reaches further, and the errors are larger: for Se⁺ in Si, in PBEsol, 512 sites on a mesh changed the nearest Si's coupling by about 20%, and a weaker one by over a factor of two. Each PAW file was tested on a few small radicals or free ions, against all-electron X2C in PySCF in the same functional, with the coupling's operator by our own code. Each isotope below has VASP's error in a for the worst test with s-like spin, and for the worst with pure p or d spin, whose a comes from polarisation alone, where there was such a test. Those errors are percentages of the all-electron HSE06 value, and a positive one lies on the side away from zero. With p or d spin, much of r²SCAN's and PBEsol's difference from HSE06 in a is this error in the core's treatment, so b and the atoms' spins compare the functionals more fairly. The field gradients weren't tested in that way. Quadrupole couplings of B, Zn, Ga, Ge and In may be somewhat off. Searching 61 defects again, with three times the random moves, found a lower state at 7 of their 183 stable charges (4%).", "definitions": "Couplings are for H = S·A·I, with the state's whole spin S, and include the sign of the isotope's magnetic moment. The isotropic part a is the contact term. The axial part b is half of the dipolar principal value of largest size, so an axial tensor has a + 2b along its axis and a − b across it. At g = 2, 28.0 MHz splits a line by 1 mT. Vzz is the electric field gradient's principal value of largest size, and η is |Vxx − Vyy|/|Vzz|. In the methods other than HSE06, b and Vzz are from the principal values whose axes lie nearest to HSE06's. An atom's spin is the net spin, in electrons, of all the space that is nearer to it than to any other atom, so a vacancy's is shared among its neighbours. The parts by angular momentum are those within its PAW sphere, which misses much of a diffuse orbital and can take in some of a neighbour's. Places are in Å from the defect's middle. They and the axes are in the Cartesian frame of the primitive cell below. A small v is a vacancy.", "notes": ["The quadrupole coupling of Al may be somewhat too small, through its PAW file."], "structure_in_HSE06": {"in_words": "One N lies between the sites, with 2 N at 1.34 to 1.39 Å and 1 Al at 1.78 Å. One N lies 0.96 Å from a 4-fold site of N, with 2 N at 1.34 to 1.40 Å and 2 Al at 1.81 to 2.28 Å. Those two atoms are 1.34 Å apart. Of the host's other atoms, these have drawn apart: N–Al from 1.89 to 2.95 Å and N–Al from 1.89 to 2.89 Å.", "atoms_as_element_x_y_z_spin": ["N -0.16 0.07 -0.65 0.32", "N 0.16 -0.07 0.65 0.43", "N 0.10 1.25 -1.34 0.05", "N 0.08 -1.43 0.95 0.05", "Al 0.03 -1.67 -0.96 0.01", "Al 0.10 1.33 1.79 0.01", "Al -1.56 1.94 -0.75 0.01", "N 1.73 1.97 1.15 0.01"]}, "spin_on_all_atoms_by_element": {"HSE06": {"Al": 0.07, "N": 0.93}, "DD-PBE0": {"Al": 0.07, "N": 0.93}, "r²SCAN": {"Al": 0.07, "N": 0.93}, "PBEsol": {"Al": 0.09, "N": 0.91}, "PBEsol on the mesh": {"Al": 0.09, "N": 0.91}}, "isotopes": {"¹⁴N": {"I": "1", "γ/2π_MHz/T": 3.078, "Q_barn": 0.02044, "natural_abundance_percent": 99.632, "tests_on_radicals": {"with s-like spin": {"all_electron_a_in_HSE06_MHz": 127, "VASP's_error_percent": {"HSE06": 2, "r²SCAN": 13, "PBEsol": 5}}, "with pure p spin": {"all_electron_a_in_HSE06_MHz": 26.2, "VASP's_error_percent": {"HSE06": 6, "r²SCAN": 67, "PBEsol": 22}}, "VASP's_error_in_b_in_HSE06_percent": 3}}, "²⁷Al": {"I": "5/2", "γ/2π_MHz/T": 11.103, "Q_barn": 0.1466, "natural_abundance_percent": 100.0, "tests_on_radicals": {"with s-like spin": {"all_electron_a_in_HSE06_MHz": 640, "VASP's_error_percent": {"HSE06": -1, "r²SCAN": -5, "PBEsol": 0}}, "with pure p spin": {"all_electron_a_in_HSE06_MHz": -118, "VASP's_error_percent": {"HSE06": 4, "r²SCAN": 11, "PBEsol": -4}}, "VASP's_error_in_b_in_HSE06_percent": 0}}}, "about_the_shells": "No symmetry was imposed on the runs. The approximate point group has those of the crystal's operations that keep the nearby atoms within 0.07 Å (0.2 Å in a flexible network, if its bonds match), and the main spins and their couplings within 15%, in HSE06 or on a mesh if one was run. Spins and tensors are averaged over it, since the supercell and its k-point often have less symmetry than the defect. Where they split like nuclei by more than that, the group found is too low. A shell is the nuclei of one element that lie about as far from the defect's middle and whose principal values match within about 5% of the largest, by symmetry or by chance. Its values are their mean, and its place, neighbours and axis are those of one of them. Only the defect's own atoms, those with the most spin and the most strongly coupled are given, and none that lies nearly as close to the defect's image in the next cell. The values are for one frozen structure, whose spin can be gathered on fewer atoms than ESR finds. A real centre that hops or tunnels between like distortions shows their average, and one on another of the host's sites may differ.", "approximate_point_group": "C1", "shells": [{"nucleus": "¹⁴N", "count": 1, "role": "the defect's own and the one with the most spin in HSE06", "place_Å": "0.16 -0.07 0.65", "neighbours": "2 N at 1.34 to 1.40 Å and 2 Al at 1.81 to 2.28 Å", "spin_on_each_atom": {"HSE06": 0.429, "DD-PBE0": 0.428, "r²SCAN": 0.418, "PBEsol": 0.386, "PBEsol on the mesh": 0.386}, "spin_in_its_sphere_in_HSE06": {"s": 0.013, "p": 0.306}, "isotropic_a_MHz": {"HSE06": 22.1, "DD-PBE0": 21.3, "r²SCAN": 29.5, "PBEsol": 10.9, "PBEsol on the mesh": 10.9}, "core's_part_of_a_in_HSE06_MHz": -26.0, "axial_b_MHz": {"HSE06": 26.2, "DD-PBE0": 26.1, "r²SCAN": 25.9, "PBEsol": 22.8, "PBEsol on the mesh": 22.8}, "principal_values_in_HSE06_MHz": [74.4, -4.57, -3.7], "axis_of_b_in_HSE06": "0.99 -0.08 -0.15", "quadrupole_coupling_eQVzz/h_MHz": {"HSE06": 4.18, "DD-PBE0": 4.19, "r²SCAN": 4.27, "PBEsol": 4.11, "PBEsol on the mesh": 4.12}, "η_in_HSE06": 0.43}, {"nucleus": "¹⁴N", "count": 1, "role": "the defect's own", "place_Å": "-0.16 0.07 -0.65", "from_the_nearest_atom_with_the_most_spin_Å": 1.34, "neighbours": "2 N at 1.34 to 1.39 Å and 1 Al at 1.78 Å", "spin_on_each_atom": {"HSE06": 0.321, "DD-PBE0": 0.32, "r²SCAN": 0.312, "PBEsol": 0.296, "PBEsol on the mesh": 0.297}, "spin_in_its_sphere_in_HSE06": {"s": 0.011, "p": 0.225}, "isotropic_a_MHz": {"HSE06": 20.5, "DD-PBE0": 20.0, "r²SCAN": 26.1, "PBEsol": 12.0, "PBEsol on the mesh": 12.2}, "core's_part_of_a_in_HSE06_MHz": -19.0, "axial_b_MHz": {"HSE06": 19.8, "DD-PBE0": 19.7, "r²SCAN": 19.5, "PBEsol": 17.4, "PBEsol on the mesh": 17.5}, "principal_values_in_HSE06_MHz": [60.1, 1.25, 0.29], "axis_of_b_in_HSE06": "0.97 -0.22 -0.12", "quadrupole_coupling_eQVzz/h_MHz": {"HSE06": 4.68, "DD-PBE0": 4.68, "r²SCAN": 4.78, "PBEsol": 4.52, "PBEsol on the mesh": 4.53}, "η_in_HSE06": 0.46}, {"nucleus": "²⁷Al", "count": 1, "place_Å": "-1.56 -1.93 1.73", "from_the_nearest_atom_with_the_most_spin_Å": 2.76, "neighbours": "4 N at 1.87 to 1.88 Å", "spin_on_each_atom": {"HSE06": 0.011, "DD-PBE0": 0.011, "r²SCAN": 0.011, "PBEsol": 0.013, "PBEsol on the mesh": 0.013}, "spin_in_its_sphere_in_HSE06": {"s": 0.003, "p": 0.005, "d": 0.002}, "isotropic_a_MHz": {"HSE06": 28.6, "DD-PBE0": 29.0, "r²SCAN": 31.8, "PBEsol": 34.7, "PBEsol on the mesh": 31.9}, "axial_b_MHz": {"HSE06": 2.75, "DD-PBE0": 2.77, "r²SCAN": 2.84, "PBEsol": 2.9, "PBEsol on the mesh": 2.9}, "principal_values_in_HSE06_MHz": [34.1, 26.0, 25.7], "axis_of_b_in_HSE06": "0.77 0.32 -0.55", "quadrupole_coupling_eQVzz/h_MHz": {"HSE06": 4.95, "DD-PBE0": 4.95, "r²SCAN": 4.75, "PBEsol": 4.84, "PBEsol on the mesh": 4.79}, "η_in_HSE06": 0.72}, {"nucleus": "²⁷Al", "count": 1, "place_Å": "0.03 -1.67 -0.96", "from_the_nearest_atom_with_the_most_spin_Å": 2.28, "neighbours": "5 N at 1.78 to 2.28 Å", "spin_on_each_atom": {"HSE06": 0.008, "DD-PBE0": 0.008, "r²SCAN": 0.007, "PBEsol": 0.01, "PBEsol on the mesh": 0.01}, "spin_in_its_sphere_in_HSE06": {"s": 0.002, "d": 0.004}, "isotropic_a_MHz": {"HSE06": 20.1, "DD-PBE0": 20.6, "r²SCAN": 20.0, "PBEsol": 27.1, "PBEsol on the mesh": 26.4}, "axial_b_MHz": {"HSE06": 1.95, "DD-PBE0": 1.95, "r²SCAN": 1.9, "PBEsol": 1.77, "PBEsol on the mesh": 1.8}, "principal_values_in_HSE06_MHz": [24.0, 18.5, 17.8], "axis_of_b_in_HSE06": "0.24 0.90 0.36", "quadrupole_coupling_eQVzz/h_MHz": {"HSE06": -18.3, "DD-PBE0": -18.2, "r²SCAN": -17.7, "PBEsol": -17.5, "PBEsol on the mesh": -17.2}, "η_in_HSE06": 0.77}, {"nucleus": "²⁷Al", "count": 1, "place_Å": "1.75 1.94 -0.73", "from_the_nearest_atom_with_the_most_spin_Å": 2.91, "neighbours": "4 N at 1.85 to 1.88 Å", "spin_on_each_atom": {"HSE06": 0.009, "DD-PBE0": 0.009, "r²SCAN": 0.01, "PBEsol": 0.011, "PBEsol on the mesh": 0.011}, "spin_in_its_sphere_in_HSE06": {"s": 0.002, "p": 0.004, "d": 0.001}, "isotropic_a_MHz": {"HSE06": 17.0, "DD-PBE0": 17.2, "r²SCAN": 19.3, "PBEsol": 21.2, "PBEsol on the mesh": 19.5}, "axial_b_MHz": {"HSE06": 2.16, "DD-PBE0": 2.17, "r²SCAN": 2.23, "PBEsol": 2.27, "PBEsol on the mesh": 2.26}, "principal_values_in_HSE06_MHz": [21.3, 15.4, 14.2], "axis_of_b_in_HSE06": "0.71 0.55 0.45", "quadrupole_coupling_eQVzz/h_MHz": {"HSE06": -4.27, "DD-PBE0": -4.27, "r²SCAN": -4.12, "PBEsol": -4.11, "PBEsol on the mesh": -4.08}, "η_in_HSE06": 0.81}, {"nucleus": "²⁷Al", "count": 1, "place_Å": "1.72 -1.94 1.72", "from_the_nearest_atom_with_the_most_spin_Å": 2.66, "neighbours": "4 N at 1.87 to 1.88 Å", "spin_on_each_atom": {"HSE06": 0.006, "DD-PBE0": 0.006, "r²SCAN": 0.007, "PBEsol": 0.008, "PBEsol on the mesh": 0.008}, "spin_in_its_sphere_in_HSE06": {"s": 0.002, "p": 0.003, "d": 0.002}, "isotropic_a_MHz": {"HSE06": 15.5, "DD-PBE0": 15.7, "r²SCAN": 17.0, "PBEsol": 18.1, "PBEsol on the mesh": 19.7}, "axial_b_MHz": {"HSE06": 1.82, "DD-PBE0": 1.84, "r²SCAN": 1.9, "PBEsol": 1.99, "PBEsol on the mesh": 1.98}, "principal_values_in_HSE06_MHz": [19.1, 13.8, 13.5], "axis_of_b_in_HSE06": "0.77 -0.29 0.57", "quadrupole_coupling_eQVzz/h_MHz": {"HSE06": 5.07, "DD-PBE0": 5.07, "r²SCAN": 4.88, "PBEsol": 4.95, "PBEsol on the mesh": 4.9}, "η_in_HSE06": 0.85}, {"nucleus": "¹⁴N", "count": 1, "place_Å": "0.10 1.25 -1.34", "from_the_nearest_atom_with_the_most_spin_Å": 2.38, "neighbours": "1 N at 1.39 Å and 3 Al at 1.88 to 1.97 Å", "spin_on_each_atom": {"HSE06": 0.054, "DD-PBE0": 0.055, "r²SCAN": 0.058, "PBEsol": 0.062, "PBEsol on the mesh": 0.063}, "spin_in_its_sphere_in_HSE06": {"s": 0.002, "p": 0.031}, "isotropic_a_MHz": {"HSE06": 3.87, "DD-PBE0": 3.79, "r²SCAN": 5.74, "PBEsol": 3.63, "PBEsol on the mesh": 3.53}, "core's_part_of_a_in_HSE06_MHz": -2.63, "axial_b_MHz": {"HSE06": 3.45, "DD-PBE0": 3.45, "r²SCAN": 3.64, "PBEsol": 3.48, "PBEsol on the mesh": 3.53}, "principal_values_in_HSE06_MHz": [10.8, 0.48, 0.36], "axis_of_b_in_HSE06": "0.93 -0.02 -0.36", "quadrupole_coupling_eQVzz/h_MHz": {"HSE06": 5.24, "DD-PBE0": 5.24, "r²SCAN": 5.29, "PBEsol": 4.93, "PBEsol on the mesh": 4.91}, "η_in_HSE06": 0.02}, {"nucleus": "¹⁴N", "count": 1, "place_Å": "0.08 -1.43 0.95", "from_the_nearest_atom_with_the_most_spin_Å": 1.4, "neighbours": "1 N at 1.40 Å and 3 Al at 1.88 to 1.93 Å", "spin_on_each_atom": {"HSE06": 0.054, "DD-PBE0": 0.054, "r²SCAN": 0.058, "PBEsol": 0.063, "PBEsol on the mesh": 0.063}, "spin_in_its_sphere_in_HSE06": {"p": 0.031}, "isotropic_a_MHz": {"HSE06": 0.1, "DD-PBE0": -0.01, "r²SCAN": 1.87, "PBEsol": -0.62, "PBEsol on the mesh": -0.56}, "core's_part_of_a_in_HSE06_MHz": -2.7, "axial_b_MHz": {"HSE06": 3.55, "DD-PBE0": 3.55, "r²SCAN": 3.77, "PBEsol": 3.62, "PBEsol on the mesh": 3.64}, "principal_values_in_HSE06_MHz": [7.21, -3.58, -3.32], "axis_of_b_in_HSE06": "0.99 -0.12 -0.10", "quadrupole_coupling_eQVzz/h_MHz": {"HSE06": 5.1, "DD-PBE0": 5.1, "r²SCAN": 5.15, "PBEsol": 4.79, "PBEsol on the mesh": 4.78}, "η_in_HSE06": 0.06}], "agreement_between_methods": {"about": "Each is against HSE06. The overlap is 1 − Σ|s − s′|/Σ(|s| + |s′|) over all atoms, and is 1 where their spins are the same. The counts and the mean are over the shells above that have a principal value of 5 MHz or more in HSE06, and the mean is of the changes' sizes, in the principal value whose axis lies nearest to that of HSE06's largest. DD-PBE0 has nearly HSE06's share of exact exchange in this host, so their agreement is little test.", "DD-PBE0": {"overlap_of_the_atoms'_spins": 1.0, "shells_with_the_same_sign_of_a": "7 of 8", "same_strongest_shell": true, "mean_change_in_the_largest_principal_value_percent": 1}, "r²SCAN": {"overlap_of_the_atoms'_spins": 0.98, "shells_with_the_same_sign_of_a": "8 of 8", "same_strongest_shell": true, "mean_change_in_the_largest_principal_value_percent": 13}, "PBEsol": {"overlap_of_the_atoms'_spins": 0.93, "shells_with_the_same_sign_of_a": "7 of 8", "same_strongest_shell": true, "mean_change_in_the_largest_principal_value_percent": 17}}, "host_crystal": {"space_group": "P6_3mc", "primitive_cell_Å": ["3.1071 0.0000 0.0000", "-1.5536 2.6908 0.0000", "0.0000 0.0000 4.9789"], "supercell_matrix": [[-4, 0, 0], [1, -2, 2], [2, 5, 0]], "nearest_image_Å": 12.4}, "run_times": ["a rough start in PBEsol or PBEsol+U, an HSE06 relaxation, and the couplings in HSE06 and then in the three other methods, and in PBEsol on a mesh, in VASP (162 atoms): 2,971 s on 16 vCPUs (Intel Xeon)."]}